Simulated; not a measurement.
{"material": "amorphous SiO₂/largely crystalline HfO₂ with an oxide layer of Po", "family": "dipole layers between amorphous silica and largely crystalline hafnia", "design": {"dopant": "Po", "codopant": null, "share": 50}, "added_cations_1e14_per_cm2": {"Po": 7.26}, "method": "Learned potentials made this structure. NEP89 quenched the two films, and PET-MAD relaxed them, and then, with every mass set to 25 u, melted the middle of the stack at 5000 K, held it at 3200 K for 4.5 ps, cooled it to 1400 K in 9 ps and then to 100 K, and relaxed it. r²SCAN at 500 eV (PAW, Γ point, dipole correction) then relaxed it for up to 12 steps, towards 0.12 eV/Å. Atoms tagged 0 stayed where the potentials put them, and those tagged 2 moved as one body. The undoped stacks' and crystalline oxides' values were calculated beforehand in the DFT code, with the same PAW files. A threshold shift is the vacuum step of a blank, which is the same stack with a layer of HfO₂, less this stack's.", "check_against_measurements": "This method missed its check: for six elements, differences between mean shifts were 0.32 V off, where 0.25 was allowed and predicting no change gives 0.44. That supports a large change's direction, and not its size. The other quantities are unchecked. No measured shift was compared for Po.", "limits": "There is no silicon channel, gate metal or fixed charge, and the layer was put at the interface by hand. The potentials have no explicit long-range electrostatics. PET-MAD's energies favour large dipoles more than r²SCAN's do, so it probably exaggerates differences between layers. The slab's free faces can set its gap. The melt's height is fixed by an assumed volume for each oxide, which the added thickness mostly repeats.", "note": "This is one small glass. Its step scatters from glass to glass by 0.6 to 1.2 V, depending on the layer, so only the mean of many is a prediction. A state's shares are as the DFT code divides it among the atoms, and another division would give other shares.", "zero_of_the_shifts": "The blank only adds HfO₂ to HfO₂, which should shift nothing, yet its vacuum step lies 0.26 ± 0.05 V from that of the stack with no layer, for an unknown cause. So the zero of these shifts is unsure by about that much, and those from the blank were mostly more negative than the measured ones.", "threshold_shift_of_all_cells_V": {"mean": -0.785, "standard_error": 0.059, "cells": 126, "mean_from_the_stack_with_no_layer": -0.517}, "r2SCAN": {"vacuum_step_hafnia_less_silica_eV": -0.116, "slab_gap_eV": 2.857, "highest_filled_state_shares": {"O": 0.94, "Si": 0.0, "Hf": 0.06, "Po": 0.0}, "lowest_empty_state_shares": {"O": 0.47, "Si": 0.01, "Hf": 0.03, "Po": 0.49}, "threshold_shift_V": -0.658, "largest_force_left_eV_per_angstrom": 0.623, "dopants": {"Po": {"effective_coordination_number": 3.63, "oxygen_bond_angstrom": 2.08, "share_of_its_oxygens_on_Si": 0.2, "share_of_its_oxygens_on_Hf": 0.68}}, "Si_O_Si_bridges": 44, "oxygens_on_one_Si": 9, "O_O_bonds": 0}, "structure_from_the_learned_potentials": {"cell_angstrom": [10.5, 10.5, 30.0], "elements": "O O O O O O Si O O O O Si O Si O O O O O O Si Si O O O Si O O Si Si O O Si O O O Si Si O O O Si O Si O Si O O O O O Si Si Si O O Si Si O Si O Si O Si O O O Si O O O Si O O O Hf O O O Hf Hf Hf O O O Hf Hf O O O O O O O O O O O Hf O O Hf O Hf O Hf O O Hf Hf O O Hf O O Hf Hf Hf O O O O O Hf Hf Hf O O O O O O Hf O O O Hf Hf O O Hf Hf O O O Po O Po O O O O O Po O O O O Po Po O Po O O Po O Po O", "tags": "100011010110110101000100011010111101001101001011100110001101101100100010121122221211212212122221111112212112212121122112222121111212211211122212111111111111111111111111", "positions_angstrom": [[0.035, 5.325, 12.773], [0.661, 9.747, 8.362], [6.392, 0.08, 6.097], [7.056, 6.276, 7.986], [8.976, 0.861, 11.91], [6.543, 4.427, 9.805], [3.548, 4.322, 8.608], [10.334, 9.801, 15.508], [1.014, 5.761, 5.739], [2.003, 9.083, 10.674], [6.144, 7.669, 13.306], [2.032, 4.522, 6.038], [2.94, 6.57, 11.892], [6.448, 9.342, 10.124], [0.21, 8.219, 6.243], [8.558, 2.086, 9.644], [8.786, 9.761, 7.086], [3.569, 5.348, 9.816], [6.623, 9.384, 8.511], [3.448, 2.837, 9.256], [7.683, 5.137, 8.917], [2.47, 2.942, 20.803], [4.848, 4.446, 7.639], [6.923, 8.059, 6.161], [3.56, 4.6, 5.386], [10.373, 6.052, 9.708], [4.84, 4.432, 11.894], [0.083, 6.417, 8.15], [1.532, 10.201, 9.624], [8.781, 2.547, 8.111], [7.206, 8.12, 10.893], [2.299, 4.065, 11.91], [1.803, 7.77, 11.695], [3.956, 6.655, 15.075], [0.452, 0.403, 5.983], [0.038, 2.822, 12.098], [10.4, 6.648, 6.54], [6.131, 1.59, 6.664], [0.432, 4.592, 10.187], [8.759, 7.394, 12.869], [1.228, 3.154, 5.589], [0.685, 4.238, 11.758], [7.602, 1.926, 7.223], [0.953, 1.858, 6.55], [0.653, 7.106, 10.626], [5.069, 4.354, 6.032], [8.754, 5.905, 9.893], [4.878, 9.186, 10.508], [7.018, 2.804, 11.727], [2.431, 1.623, 7.159], [10.278, 2.245, 7.604], [0.086, 1.22, 11.914], [7.831, 1.566, 10.997], [3.51, 1.493, 8.351], [5.62, 2.829, 5.712], [5.017, 1.381, 7.817], [7.269, 7.176, 12.26], [6.394, 4.294, 11.417], [8.871, 6.285, 6.054], [3.429, 5.113, 11.419], [0.759, 0.859, 10.446], [7.275, 6.494, 6.395], [7.139, 5.551, 12.091], [10.17, 6.79, 13.431], [2.263, 4.556, 7.65], [8.531, 4.134, 7.979], [6.798, 0.357, 10.666], [10.399, 9.663, 6.916], [6.222, 5.468, 5.64], [3.064, 0.186, 9.16], [0.861, 7.82, 13.024], [7.186, 9.444, 6.976], [5.669, 1.874, 18.995], [4.129, 10.272, 24.602], [10.088, 2.168, 15.9], [7.87, 5.323, 19.254], [9.366, 2.625, 22.6], [7.626, 7.831, 24.556], [7.631, 10.274, 24.605], [5.877, 3.872, 24.184], [6.431, 8.474, 17.595], [7.628, 1.214, 23.08], [1.778, 7.538, 16.652], [0.652, 9.239, 20.874], [4.127, 2.579, 24.552], [4.486, 6.111, 19.049], [4.132, 6.459, 23.079], [9.379, 0.095, 22.791], [0.306, 1.342, 21.027], [4.126, 5.022, 24.61], [6.875, 9.393, 19.229], [2.372, 2.618, 22.599], [0.632, 5.018, 24.614], [9.374, 7.872, 22.599], [5.881, 0.096, 22.787], [3.782, 3.837, 20.455], [8.056, 8.75, 16.286], [2.467, 6.443, 19.123], [2.499, 8.051, 20.538], [9.547, 4.135, 19.28], [1.307, 4.638, 17.404], [5.881, 9.124, 24.177], [5.874, 2.622, 22.596], [0.764, 5.273, 19.225], [7.627, 5.023, 24.614], [9.198, 2.547, 20.494], [7.496, 1.118, 15.077], [0.622, 2.576, 24.555], [9.376, 3.873, 24.189], [5.521, 10.486, 20.222], [5.88, 5.343, 22.795], [1.171, 3.875, 20.622], [7.628, 6.462, 23.084], [4.143, 6.672, 20.935], [4.402, 1.46, 21.102], [2.382, 9.121, 24.177], [0.632, 6.456, 23.082], [5.768, 3.111, 20.608], [9.624, 1.489, 18.771], [2.388, 7.868, 22.592], [7.621, 2.58, 24.557], [4.136, 7.829, 24.55], [9.38, 5.346, 22.802], [0.712, 0.192, 19.38], [4.128, 1.21, 23.077], [9.605, 7.939, 20.375], [3.06, 9.642, 15.278], [7.977, 6.677, 20.779], [9.666, 6.599, 18.732], [0.637, 7.827, 24.549], [5.859, 4.692, 19.306], [2.38, 5.34, 22.792], [9.379, 9.125, 24.182], [7.429, 1.358, 20.921], [0.609, 6.659, 20.911], [0.63, 10.268, 24.608], [3.038, 9.121, 17.212], [4.378, 8.385, 14.291], [2.342, 1.726, 19.666], [2.377, 0.092, 22.788], [0.628, 1.208, 23.082], [2.378, 3.872, 24.185], [4.454, 10.468, 18.066], [5.881, 7.871, 22.592], [6.746, 6.636, 18.064], [2.15, 5.553, 15.783], [5.324, 2.466, 16.377], [1.103, 0.848, 15.296], [7.815, 3.919, 17.235], [1.806, 0.499, 17.31], [0.914, 0.488, 13.054], [2.026, 9.155, 18.893], [5.736, 9.168, 15.651], [5.217, 4.366, 15.709], [7.637, 3.916, 20.789], [4.487, 7.87, 17.913], [5.286, 10.251, 13.294], [9.804, 9.238, 18.698], [7.397, 9.768, 14.485], [8.36, 2.006, 17.021], [3.96, 5.059, 17.208], [3.946, 10.44, 11.822], [3.147, 8.798, 12.686], [3.427, 3.914, 14.924], [10.092, 8.092, 16.768], [4.075, 9.294, 20.625], [3.88, 1.918, 17.904], [10.114, 6.647, 15.034]]}, "structure_after_r2SCAN": {"cell_angstrom": [10.5, 10.5, 30.0], "elements": "O O O O O O Si O O O O Si O Si O O O O O O Si Si O O O Si O O Si Si O O Si O O O Si Si O O O Si O Si O Si O O O O O Si Si Si O O Si Si O Si O Si O Si O O O Si O O O Si O O O Hf O O O Hf Hf Hf O O O Hf Hf O O O O O O O O O O O Hf O O Hf O Hf O Hf O O Hf Hf O O Hf O O Hf Hf Hf O O O O O Hf Hf Hf O O O O O O Hf O O O Hf Hf O O Hf Hf O O O Po O Po O O O O O Po O O O O Po Po O Po O O Po O Po O", "tags": "100011010110110101000100011010111101001101001011100110001101101100100010121122221211212212122221111112212112212121122112222121111212211211122212111111111111111111111111", "positions_angstrom": [[0.05, 5.297, 12.712], [0.661, 9.747, 8.362], [6.392, 0.08, 6.097], [7.056, 6.276, 7.986], [9.012, 0.842, 11.929], [6.548, 4.415, 9.798], [3.548, 4.322, 8.608], [10.545, 9.742, 15.586], [1.014, 5.761, 5.739], [2.032, 9.027, 10.648], [6.088, 7.554, 13.227], [2.032, 4.522, 6.038], [2.986, 6.561, 11.912], [6.488, 9.31, 10.135], [0.21, 8.219, 6.243], [8.576, 2.064, 9.64], [8.786, 9.761, 7.086], [3.593, 5.352, 9.812], [6.623, 9.384, 8.511], [3.448, 2.837, 9.256], [7.683, 5.137, 8.917], [2.844, 3.009, 20.93], [4.848, 4.446, 7.639], [6.923, 8.059, 6.161], [3.56, 4.6, 5.386], [10.391, 6.016, 9.699], [4.879, 4.44, 11.894], [0.083, 6.417, 8.15], [1.552, 10.169, 9.631], [8.781, 2.547, 8.111], [7.273, 8.098, 10.901], [2.322, 4.071, 11.882], [1.835, 7.742, 11.688], [3.902, 6.734, 15.294], [0.452, 0.403, 5.983], [0.07, 2.798, 12.066], [10.4, 6.648, 6.54], [6.131, 1.59, 6.664], [0.444, 4.54, 10.133], [8.759, 7.344, 12.966], [1.228, 3.154, 5.589], [0.707, 4.206, 11.709], [7.602, 1.926, 7.223], [0.953, 1.858, 6.55], [0.698, 7.039, 10.621], [5.069, 4.354, 6.032], [8.772, 5.888, 9.886], [4.921, 9.145, 10.537], [7.042, 2.773, 11.715], [2.431, 1.623, 7.159], [10.278, 2.245, 7.604], [0.13, 1.188, 11.95], [7.87, 1.536, 11.003], [3.51, 1.493, 8.351], [5.62, 2.829, 5.712], [5.017, 1.381, 7.817], [7.296, 7.134, 12.268], [6.43, 4.267, 11.412], [8.871, 6.285, 6.054], [3.466, 5.111, 11.415], [0.783, 0.806, 10.476], [7.275, 6.494, 6.395], [7.218, 5.506, 12.063], [10.204, 6.736, 13.431], [2.263, 4.556, 7.65], [8.531, 4.134, 7.979], [6.838, 0.324, 10.678], [10.399, 9.663, 6.916], [6.222, 5.468, 5.64], [3.064, 0.186, 9.16], [0.869, 7.793, 12.998], [7.186, 9.444, 6.976], [6.126, 1.75, 19.117], [4.527, 10.388, 24.757], [10.39, 2.139, 15.977], [8.197, 5.419, 19.364], [9.763, 2.741, 22.755], [8.023, 7.948, 24.711], [8.029, 10.391, 24.759], [6.274, 3.989, 24.339], [6.563, 8.648, 17.782], [8.026, 1.33, 23.234], [1.704, 7.659, 16.853], [1.002, 9.339, 20.97], [4.525, 2.695, 24.706], [4.728, 6.064, 19.193], [4.529, 6.575, 23.233], [9.776, 0.211, 22.945], [0.702, 1.448, 21.175], [4.524, 5.138, 24.765], [7.184, 9.428, 19.448], [2.769, 2.735, 22.754], [1.029, 5.135, 24.769], [9.771, 7.989, 22.754], [6.278, 0.212, 22.942], [4.176, 3.885, 20.568], [8.18, 9.352, 16.622], [2.749, 6.572, 19.269], [2.927, 8.164, 20.705], [9.909, 4.28, 19.485], [1.393, 4.868, 17.439], [6.279, 9.24, 24.331], [6.272, 2.738, 22.751], [1.088, 5.413, 19.373], [8.024, 5.14, 24.769], [9.604, 2.67, 20.658], [7.557, 1.234, 15.182], [1.019, 2.693, 24.71], [9.773, 3.99, 24.344], [6.118, 10.44, 20.749], [6.278, 5.459, 22.949], [1.57, 3.965, 20.715], [8.026, 6.578, 23.239], [4.483, 6.743, 21.069], [4.849, 1.496, 21.229], [2.78, 9.237, 24.332], [1.03, 6.572, 23.236], [6.155, 3.134, 20.704], [9.98, 1.586, 18.922], [2.785, 7.984, 22.747], [8.019, 2.697, 24.712], [4.533, 7.946, 24.705], [9.778, 5.463, 22.957], [1.138, 0.321, 19.522], [4.526, 1.326, 23.232], [9.964, 8.025, 20.57], [3.195, 9.579, 15.338], [8.345, 6.761, 20.933], [10.014, 6.739, 18.883], [1.035, 7.943, 24.703], [6.24, 4.768, 19.42], [2.778, 5.457, 22.946], [9.777, 9.242, 24.337], [7.866, 1.384, 21.113], [0.943, 6.749, 21.072], [1.027, 10.384, 24.762], [3.227, 9.041, 17.299], [4.486, 8.354, 14.308], [2.726, 1.78, 19.821], [2.774, 0.209, 22.943], [1.025, 1.325, 23.236], [2.775, 3.989, 24.339], [4.895, 10.346, 17.643], [6.279, 7.988, 22.747], [7.256, 6.863, 18.124], [1.933, 5.762, 15.724], [5.417, 2.557, 16.376], [1.338, 0.74, 15.38], [8.238, 3.894, 17.478], [2.029, 0.436, 17.376], [0.977, 0.518, 13.105], [2.574, 9.374, 19.119], [5.932, 8.951, 15.624], [5.073, 4.464, 15.81], [7.985, 3.946, 20.894], [4.712, 7.786, 18.027], [5.327, 10.219, 13.325], [10.246, 9.303, 18.736], [7.556, 9.881, 14.706], [8.722, 2.01, 17.186], [4.231, 4.936, 17.511], [4.015, 10.356, 11.857], [3.162, 8.778, 12.71], [3.258, 4.02, 15.094], [10.1, 8.187, 17.011], [4.537, 9.374, 20.823], [4.38, 1.767, 18.011], [10.287, 6.548, 15.026]]}, "run_times": ["melt and quench of 2 cells with the learned potential PET-MAD, 64 runs (168 atoms): 2,073 to 5,626 s each on 4 vCPUs (AMD EPYC, Intel Xeon).", "r²SCAN relaxation, 128 runs (168 atoms): 518 to 2,267 s each on 16 vCPUs (AMD EPYC, Intel Xeon).", "HSE06 single point, 4 runs (168 atoms): 678 to 897 s each on 16 vCPUs (AMD EPYC)."]}